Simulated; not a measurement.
{"formula": "Ca3Si5", "space_group": "Fdd2", "property": "optical response and colour of a metal", "method": {"name": "r²SCAN", "program": "dft", "known_error": "In our tests on 21 metals, its reflectance near 633 nm missed the measured one by 4 percentage points in the median, but by 19 to 28 in copper, TiN and AuAl₂, and in an earlier test by 38 in VN."}, "notes": ["The spectrum is that of independent particles, without local fields or spin–orbit coupling. The free electrons' damping isn't calculated, but taken as 0.1 eV. The transitions between bands are smeared by 0.1 eV, and their lifetimes, which would smooth peaks and dips, are left out.", "A reflectance is a flat surface's at normal incidence, and the colour is that of its mirror reflection in daylight. They and ε are means over polarisations. The film is free-standing and has that mean ε, and the sunlight is AM1.5G. The sphere is far smaller than the wavelength, and a value for a range is a mean over photon energy. The dip is the lowest clear local minimum from 390 to 750 nm, and its place is only rough."], "caution": "Some of these results are doubtful; see the notes after them.", "structure": {"cell": {"a": 5.846, "b": 17.678, "c": 13.883}, "sites": [["Ca", "8a", 0, 0, 0], ["Ca", "16b", 0.0181, 0.1694, 0.5023], ["Si", "8a", 0, 0, 0.5749], ["Si", "16b", 0.0115, 0.1633, 0.0848], ["Si", "16b", 0.0192, 0.1691, 0.9162]], "relaxed_in": "r²SCAN", "starting_structure": "a calculated one from the Alexandria database"}, "values": {"unscreened_plasma_energy_of_free_electrons_eV": null, "polarisation_of_plasmon_and_onset": "none, as they are those of the mean ε", "lowest_plasmon_eV": null, "interband_onset_eV": null, "reflectance_percent": {"450 nm": 42, "550 nm": 43, "633 nm": 44, "650 nm": 44}, "permittivity_at_633_nm": {"ε1": 4.9, "ε2": 15}, "dip_in_reflectance": {"wavelength_nm": 470, "reflectance_percent": 41}, "interband_ε2": {"0.5 eV": 34, "0.75 eV": 28, "1 eV": 23, "1.25 eV": 16, "1.5 eV": 19, "2 eV": 15, "3 eV": 13, "5 eV": 8.2}, "colour_CIELAB": {"L*": 72, "a*": 0, "b*": 1, "C*": 1}, "sunlight_absorbed_by_an_opaque_piece_percent": 54, "daylight_through_a_10_nm_film_percent": 31, "width_of_hyperbolic_range_eV": 0.0, "absorption_of_a_small_sphere_in_water_um2_per_um3": {"400 to 700 nm": 14, "700 to 1350 nm": 6.1}, "mean_interband_ε2_from_800_to_2500_nm": 23}, "ground_state": {"method": "r²SCAN", "program": "dft", "energy_above_hull_meV_per_atom": 58, "magnetic_order": "none"}, "notes_on_the_results": {"notes": ["In this method it is a semimetal, whose few free carriers depend on how the Fermi level is smeared. Their plasma energy comes out about 1.3 eV (1.4 along a, 1.0 along b and 1.5 along c), which is too rough to count as a value, and the plasmon gets none either.", "The mean ε₂ of the transitions between bands is already over 1 at 0.3 eV, the lowest energy that is looked at, so no onset is given.", "At 633 nm, by axis, ε is 7.9 + 11i along a, 6.2 + 12i along b and 0.66 + 23i along c. Depending on the polarisation, it reflects 38% along a, 40% along b and 55% along c, a contrast of 17 points.", "The absorption of a small sphere of it in water has no strong, clear peak between 0.5 and 5 eV, but rises to 64 μm² per μm³ by 5 eV. The sphere's plasmon needs ε₁ near −3.5 and a small ε₂.", "From 3.57 eV to 4.20 eV, ε₁ is negative for one polarisation and positive for another, and that is the widest of several such stretches. But to count as hyperbolic it has to be larger in size than ε₂ in both, and no such range is 0.05 eV wide. Within that stretch it comes nearest at 3.75 eV, where ε is 1.4 + 12i along a, 2.2 + 12i along b and −2.7 + 14i along c.", "The remaining notes are on the crystal's structure and ground state.", "Another structure of this formula, one built by analogy with a form of Yb₃Si₅, in space group P-62m, lies 15 meV per atom below the crystal."]}, "run_times": {"this_property": ["r²SCAN single point with independent-particle optics (16 atoms, 192 k-points, 182 bands, k·p interpolation between the k-points): 63 s on 16 vCPUs (AMD EPYC)."]}}